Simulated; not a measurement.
{"formula": "Rb2PbO3", "space_group": "Cmc2_1", "property": "piezoelectric response", "method": {"name": "r²SCAN, from the Berry phases and stresses of strained cells, the Born charges and the vibrations at Γ, at 0 K", "program": "dft", "known_error": "In our tests of r²SCAN on three crystals like wurtzite, d₃₃ was 2 to 20% from the measured one, and a soft crystal's coefficients, or those whose electrons' and atoms' parts largely cancel, can be much further off."}, "notes": ["The coefficients are the independent ones of one domain, in Voigt's notation, with x along a and y in the plane of a and b. e is for a held strain, and d for a free crystal. Both change sign in the inverted crystal.", "The values leave out spin–orbit coupling.", "The remaining notes are on the crystal's structure and ground state.", "The gap in r²SCAN is typically 20 to 30% too narrow, by our tests."], "structure": {"cell": {"a": 10.932, "b": 7.411, "c": 6.048}, "sites": [["Rb", "8b", 0.1621, 0.1428, 0], ["Pb", "4a", 0, 0.4068, 0.4739], ["O", "4a", 0, 0.139, 0.4011], ["O", "8b", 0.1295, 0.5216, 0.2341]], "relaxed_in": "r²SCAN", "starting_structure": "a measured one from the Crystallography Open Database"}, "values": {"largest_longitudinal_e_C_per_m2": 0.39, "largest_longitudinal_d_pC_per_N": 14.3, "largest_shear_d_pC_per_N": 32.9, "size_of_hydrostatic_d_pC_per_N": 1.9, "largest_longitudinal_g_mV_m_per_N": 156, "largest_thickness_coupling_k2_percent": 2.8, "largest_shear_thickness_coupling_k2_percent": 7.9, "largest_clamped_film_e31f_C_per_m2": 0.66, "largest_harvesting_figure_GPa": 4.0, "e_C_per_m2": {"e15": 0.17, "e24": -0.13, "e31": 0.46, "e32": -0.49, "e33": 0.32}, "d_pC_per_N": {"d15": 19.3, "d24": -5.3, "d31": 14.1, "d32": -18.8, "d33": 6.6}, "elastic_constants_GPa": {"C11": 70.1, "C12": 33.0, "C13": 13.5, "C22": 61.8, "C23": 31.5, "C33": 109, "C44": 24.1, "C55": 8.6, "C66": 12.6}}, "ground_state": {"method": "r²SCAN", "program": "dft", "energy_above_hull_meV_per_atom": 0, "magnetic_order": "none"}, "notes_on_the_results": {"notes": ["The longitudinal e is largest in size along (x, y, z) = (0.66, 0.00, 0.75), at +0.39 C/m². Of that, −0.08 comes from the electrons with the atoms held, and +0.47 from the atoms' shifts.", "A plate's most nearly longitudinal thickness vibration has a coupling k² of up to 2.8%, with the plate's normal along (x, y, z) = (0.80, 0.00, 0.60). Along it, the static permittivity with the cell held is 9.5, and the stiffness against stretching is 57 GPa. A shear thickness vibration's k² is up to 7.9%, with the normal along (x, y, z) = (0.52, 0.57, 0.64). Its motion is along (x, y, z) = (−0.66, 0.71, −0.23), with an e of 0.33 C/m² in size and a stiffness at zero field of 14.2 GPa. The static permittivity along that normal is 9.9.", "In a film that its substrate holds in the plane, the transverse coefficient e₃₁,f, which is the charge on its faces for a stretch in the plane, is up to 0.66 C/m² in size, with the film's normal along (x, y, z) = (0.41, 0.00, 0.91). With that normal, e₃₁,f is −0.66 C/m² for a stretch along (x, y, z) = (0.00, 1.00, 0.00), against +0.08 for one across that. Of the −0.66, +0.13 comes from the electrons with the atoms held, and −0.79 from the atoms' shifts. The harvesting figure e₃₁,f²/ε is up to 4.0 GPa, with the normal along (x, y, z) = (0.48, 0.00, 0.87), where the film's relative permittivity is 12.3.", "In size, the largest longitudinal d is 14.3 pC/N, along (x, y, z) = (0.76, 0.00, 0.65). The largest voltage coefficient g of a plate with electrodes on its faces, which is d over the free crystal's permittivity, both along its normal, is 156 mV m/N, along (x, y, z) = (0.85, 0.00, 0.53). The largest shear coefficient of any cut is 32.9 pC/N in size, with the field along c, and the shear in the plane normal to the field. The hydrostatic coefficient, which is the polarisation that an equal pressure on all sides gives, is 1.9 pC/N in size. For a field along the polar axis, in whichever sense gives the larger result, the least of the three principal strain coefficients is −14.1 pC/N."]}, "run_times": {"this_property": ["r²SCAN DFPT Γ-point phonons, permittivity and Born charges with their ground state (12 atoms, 72 k-points, further k-points of its own for the field's response): 45 s on 16 vCPUs (AMD EPYC).", "r²SCAN single point with Berry-phase polarisation, 7 runs (12 atoms, 150 k-points): 21 to 29 s each on 4 vCPUs (AMD EPYC), summing to 3.1 min.", "Together these used 24 vCPU-minutes."]}}